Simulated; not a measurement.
{"formula": "KPbGeBr5", "space_group": "C2/c", "property": "electric field gradients and quadrupole couplings", "method": {"name": "r²SCAN+rVV10", "program": "dft", "known_error": "In our tests on 74 crystals, 83 quadrupole couplings of various elements lay typically 10% from the measured ones, and within 25% four times in five, though small ones can be far off."}, "notes": ["The gradients are for atoms at rest. Vzz is the tensor's principal value of largest size. A coupling is the size of eQVzz/h, for the isotope's tabulated quadrupole moment Q (Stone, IAEA, INDC(NDS)-0833, 2021). A site's number counts its element's sites in the structure's order.", "Spin–orbit coupling is left out, which can move the gradients at and beside Pb. In our tests it moved some heavy elements' by next to nothing, and Bi's in Bi₂Se₃ by over half.", "We haven't compared a gradient at Pb with measurement, so the known error doesn't cover it.", "The remaining notes are on the crystal's structure and ground state.", "Without spin–orbit coupling, the gap in r²SCAN+rVV10 of a halide of Tl or Pb is typically about 10% too narrow.", "With spin–orbit coupling a gap in r²SCAN+rVV10 is usually too narrow, so it needn't be nearer the real one than the gap without."], "structure": {"cell": {"a": 10.559, "b": 11.395, "c": 10.231, "beta": 113.11}, "sites": [["K", "4e", 0, 0.089, 0.25], ["Pb", "4c", 0.25, 0.25, 0], ["Ge", "4e", 0, 0.4923, 0.25], ["Br", "4e", 0, 0.8061, 0.25], ["Br", "8f", 0.0103, 0.3386, 0.0749], ["Br", "8f", 0.2132, 0.0069, 0.0975]], "relaxed_in": "r²SCAN+rVV10", "starting_structure": "a calculated one from the Alexandria database"}, "values": {"sites": {"K": {"Vzz_1e21_V_per_m2": 1.37, "asymmetry": 0.3, "isotope": "39K", "quadrupole_coupling_size_MHz": 2.0, "highest_NQR_line_MHz": 1.01}, "Pb": {"Vzz_1e21_V_per_m2": 19.2, "asymmetry": 0.36}, "Ge": {"Vzz_1e21_V_per_m2": -5.11, "asymmetry": 0.35, "isotope": "73Ge", "quadrupole_coupling_size_MHz": 24.2, "highest_NQR_line_MHz": 3.99}, "Br1": {"Vzz_1e21_V_per_m2": 21.3, "asymmetry": 0.39, "Vzz_axis": "at 14° to its shortest bond (to Pb)", "isotope": "79Br", "quadrupole_coupling_size_MHz": 159, "highest_NQR_line_MHz": 81.3}, "Br2": {"Vzz_1e21_V_per_m2": 28.0, "asymmetry": 0.22, "Vzz_axis": "towards a neighbouring Ge", "isotope": "79Br", "quadrupole_coupling_size_MHz": 209, "highest_NQR_line_MHz": 105}, "Br3": {"Vzz_1e21_V_per_m2": -10.6, "asymmetry": 0.61, "Vzz_axis": "at 88° to its shortest bond (to Ge)", "isotope": "79Br", "quadrupole_coupling_size_MHz": 79.3, "highest_NQR_line_MHz": 42.1}}}, "ground_state": {"method": "r²SCAN+rVV10", "program": "dft", "energy_above_hull_meV_per_atom": 66, "magnetic_order": "none"}, "notes_on_the_results": {"notes": ["By Löwdin's projections, Br1's p orbital along the axis of Vzz holds 1.66 electrons, and the two across it 1.91 each on average; Br2's p orbital along the axis of Vzz holds 1.57 electrons, and the two across it 1.89 each on average; Br3's p orbital along the axis of Vzz holds 1.92 electrons, and the two across it 1.77 each on average. These counts move charge from anions to cations, so they compare only between sites with like neighbours, and to about 0.03 electron. In our tests such counts followed large changes of a gradient, but not always those of about 10%."]}, "run_times": {"this_property": ["r²SCAN+rVV10 single point with electric field gradients (16 atoms, 96 k-points): 15 s on 16 vCPUs (Intel Xeon).", "r²SCAN+rVV10 single point (16 atoms, 96 k-points): 26 s on 16 vCPUs (Intel Xeon).", "Together these used 11 vCPU-minutes."]}}